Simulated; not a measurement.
{"formula": "Ba2PtS3", "space_group": "Immm", "property": "band gap", "method": {"name": "HSE06, without phonons or spin–orbit coupling", "program": "dft", "known_error": "In our tests on nine compounds of Pd, Pt or Ir without moments, none an oxide, fluoride or chloride, HSE06 missed the measured gap by 0.3 eV on average, either way."}, "notes": ["HSE06 with spin–orbit coupling isn't set up here for magnets.", "Spin–orbit coupling, which is left out, may change this gap.", "Coordinates of k are in the reciprocal axes of the conventional cell."], "caution": "Some of these results are doubtful; see the notes after them.", "structure": {"cell": {"a": 4.388, "b": 4.711, "c": 15.474}, "sites": [["Ba", "4i", 0, 0, 0.3557], ["Pt", "2a", 0, 0, 0], ["S", "2d", 0.5, 0, 0.5], ["S", "4i", 0, 0, 0.1544]], "relaxed_in": "r²SCAN+rVV10", "starting_structure": "a calculated one from the Open Quantum Materials Database"}, "values": {"band_gap_eV": 0.16, "gap_type": "indirect", "valence_top_at": "zone-boundary point k = (0, 0.5, 0.5)", "conduction_bottom_at": "Γ", "least_direct_gap_eV": 0.46, "least_direct_gap_at": "zone-boundary point k = (0, 0, 1)", "band_gap_with_spin_orbit_eV": null}, "ground_state": {"method": "r²SCAN+rVV10", "program": "dft", "energy_above_hull_meV_per_atom": 90, "band_gap_eV": 0.0, "band_gap_with_spin_orbit_eV": 0.0, "magnetic_order": "ferromagnetic", "kind_of_order_is_decided_in_this_method": false}, "notes_on_the_results": {"notes": ["HSE06 loses the moments that r²SCAN+rVV10 has, so its result is for a state without any.", "The remaining notes are on the crystal's structure and ground state.", "The magnetic order is undecided, since no order with opposed spins was tried. DFT often gives a metal weak moments that the real one lacks, so this one's may not be real.", "The moments vanish in a run with spin–orbit coupling, so the magnetic order that is given may exist only without it."]}, "run_times": {"this_property": ["HSE06 single point with band energies, 2 runs (6 atoms, 144 k-points, spin-polarised): 28 s (bands at 6 k-points) and 36 s (bands at 4 k-points) on 16 vCPUs (AMD EPYC).", "PBEsol+U single point (6 atoms, 15 k-points, spin-polarised): 5 s on 4 vCPUs (AMD EPYC).", "HSE06 single point (6 atoms, 144 k-points, spin-polarised): 20 s on 16 vCPUs (AMD EPYC).", "Together these used 23 vCPU-minutes."]}}